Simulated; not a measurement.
{"material": "amorphous SiO₂/largely crystalline HfO₂ with an oxide layer of 75% Pb and 25% V", "family": "dipole layers between amorphous silica and largely crystalline hafnia", "design": {"dopant": "Pb", "codopant": "V", "share": 25}, "added_cations_1e14_per_cm2": {"Pb": 5.44, "V": 1.81}, "method": "Learned potentials made this structure. NEP89 quenched the two films, and PET-MAD relaxed them, and then, with every mass set to 25 u, melted the middle of the stack at 5000 K, held it at 3200 K for 4.5 ps, cooled it to 1400 K in 9 ps and then to 100 K, and relaxed it. r²SCAN at 500 eV (PAW, Γ point, dipole correction) then relaxed it for up to 12 steps, towards 0.12 eV/Å. Atoms tagged 0 stayed where the potentials put them, and those tagged 2 moved as one body. The undoped stacks' and crystalline oxides' values were calculated beforehand in the DFT code, with the same PAW files. A threshold shift is the vacuum step of a blank, which is the same stack with a layer of HfO₂, less this stack's.", "check_against_measurements": "This method missed its check: for six elements, differences between mean shifts were 0.32 V off, where 0.25 was allowed and predicting no change gives 0.44. That supports a large change's direction, and not its size. The other quantities are unchecked. No measured shift was compared for Pb. No measured shift was compared for V.", "limits": "There is no silicon channel, gate metal or fixed charge, and the layer was put at the interface by hand. The potentials have no explicit long-range electrostatics. PET-MAD's energies favour large dipoles more than r²SCAN's do, so it probably exaggerates differences between layers. The slab's free faces can set its gap. The melt's height is fixed by an assumed volume for each oxide, which the added thickness mostly repeats.", "note": "This is one small glass. Its step scatters from glass to glass by 0.6 to 1.2 V, depending on the layer, so only the mean of many is a prediction. A state's shares are as the DFT code divides it among the atoms, and another division would give other shares.", "zero_of_the_shifts": "The blank only adds HfO₂ to HfO₂, which should shift nothing, yet its vacuum step lies 0.26 ± 0.05 V from that of the stack with no layer, for an unknown cause. So the zero of these shifts is unsure by about that much, and those from the blank were mostly more negative than the measured ones.", "threshold_shift_of_all_cells_V": {"mean": -0.784, "standard_error": 0.07, "cells": 127, "mean_from_the_stack_with_no_layer": -0.523}, "r2SCAN": {"vacuum_step_hafnia_less_silica_eV": -1.295, "slab_gap_eV": 2.91, "highest_filled_state_shares": {"O": 0.74, "Si": 0.02, "Hf": 0.01, "Pb": 0.21, "V": 0.01}, "lowest_empty_state_shares": {"O": 0.29, "Si": 0.0, "Hf": 0.03, "Pb": 0.01, "V": 0.67}, "threshold_shift_V": -0.365, "largest_force_left_eV_per_angstrom": 0.295, "dopants": {"Pb": {"effective_coordination_number": 3.26, "oxygen_bond_angstrom": 2.331, "share_of_its_oxygens_on_Si": 0.44, "share_of_its_oxygens_on_Hf": 0.61}, "V": {"effective_coordination_number": 3.95, "oxygen_bond_angstrom": 1.707, "share_of_its_oxygens_on_Si": 0.0, "share_of_its_oxygens_on_Hf": 0.75}}, "Si_O_Si_bridges": 44, "oxygens_on_one_Si": 8, "O_O_bonds": 0}, "structure_from_the_learned_potentials": {"cell_angstrom": [10.5, 10.5, 30.0], "elements": "O O O O O O Si O O O O Si O Si O O O O O O Si Si O O O Si O O Si Si O O Si O O O Si Si O O O Si O Si O Si O O O O O Si Si Si O O Si Si O Si O Si O Si O O O Si O O O Si O Hf Hf O O Hf O Hf Hf O O Hf O O Hf O O O O O Hf Hf Hf O O O O O O Hf O Hf O O O Hf O Hf O Hf Hf Hf O O Hf O O O O O O Hf O O O O O O O O Hf O O O Hf Hf O O Hf Hf O O O Pb O V O O V Pb O Pb Pb O Pb Pb O O O O O", "tags": "0111001010010010101010111001010000101100101101000110011100100100110111011222112211222222211111112221222212221112211111212111122211211221212221111111111111111111111", "positions_angstrom": [[5.513, 0.102, 5.732], [9.761, 0.515, 9.959], [0.1, 6.401, 12.351], [5.978, 7.066, 10.647], [1.048, 9.253, 6.495], [4.401, 6.578, 8.62], [4.306, 3.358, 9.853], [0.268, 1.223, 5.69], [4.497, 1.944, 10.565], [9.171, 1.807, 7.677], [7.974, 6.078, 5.562], [1.12, 1.866, 12.863], [6.774, 4.021, 6.541], [9.333, 6.546, 8.304], [5.229, 3.95, 15.707], [2.059, 8.61, 8.809], [6.7, 2.198, 12.045], [5.366, 3.629, 8.622], [9.372, 6.651, 9.933], [2.837, 3.448, 9.182], [5.061, 7.747, 9.584], [8.251, 4.642, 6.341], [4.292, 4.374, 11.168], [4.844, 0.458, 12.692], [3.478, 3.602, 13.849], [6.03, 10.327, 8.746], [4.247, 4.987, 6.578], [6.313, 0.188, 10.307], [10.263, 1.562, 8.829], [2.468, 8.809, 10.324], [8.074, 7.434, 7.749], [4.642, 2.486, 6.323], [9.298, 1.867, 6.057], [9.106, 3.44, 5.619], [9.798, 8.818, 11.449], [2.879, 0.58, 6.231], [5.624, 1.176, 11.44], [1.556, 6.141, 11.708], [4.71, 0.629, 8.205], [7.489, 8.835, 5.636], [4.201, 1.522, 15.162], [4.408, 0.924, 6.615], [1.985, 7.545, 11.146], [0.027, 10.226, 11.157], [7.22, 0.104, 7.692], [3.964, 4.71, 12.751], [5.75, 8.758, 8.509], [9.016, 5.047, 7.73], [2.831, 7.26, 6.675], [1.681, 2.684, 11.564], [1.629, 10.072, 10.882], [1.318, 0.357, 6.611], [1.547, 7.996, 7.401], [1.53, 3.518, 10.176], [2.672, 5.7, 12.786], [1.367, 5.075, 10.522], [7.268, 7.373, 6.316], [4.265, 6.544, 6.998], [5.914, 8.462, 17.063], [5.257, 3.793, 7.01], [1.049, 0.831, 8.148], [3.796, 0.469, 13.948], [5.643, 7.14, 6.356], [7.098, 10.354, 6.08], [2.316, 1.005, 13.498], [4.06, 8.802, 10.382], [0.276, 7.023, 7.684], [3.878, 3.109, 15.384], [3.632, 9.522, 14.569], [0.205, 2.986, 9.438], [8.124, 0.929, 5.418], [9.421, 7.223, 11.514], [3.295, 2.332, 19.59], [0.543, 1.889, 24.151], [0.543, 7.144, 24.149], [5.796, 3.042, 24.572], [0.483, 10.091, 18.846], [6.578, 5.164, 14.851], [9.297, 8.294, 24.574], [9.294, 9.729, 23.045], [0.433, 0.818, 20.459], [9.375, 9.935, 20.857], [2.288, 8.292, 24.575], [7.543, 7.145, 24.154], [7.543, 0.64, 22.564], [4.042, 0.64, 22.562], [2.293, 4.478, 23.052], [5.794, 8.293, 24.582], [9.294, 5.851, 24.522], [6.744, 5.801, 16.88], [8.142, 1.765, 18.587], [2.257, 10.225, 20.847], [5.636, 8.833, 19.104], [2.303, 8.757, 19.225], [7.591, 0.742, 20.406], [7.542, 9.686, 19.02], [7.547, 3.366, 22.758], [4.043, 5.891, 22.567], [0.546, 5.883, 22.57], [2.798, 3.313, 16.619], [0.545, 3.357, 22.76], [4.043, 7.142, 24.154], [5.79, 0.602, 24.519], [2.292, 9.727, 23.044], [5.968, 1.897, 20.244], [0.543, 8.607, 22.751], [2.296, 5.85, 24.524], [5.795, 4.482, 23.048], [6.07, 7.166, 20.126], [4.222, 0.905, 20.494], [2.326, 7.293, 20.756], [5.793, 9.73, 23.05], [9.297, 4.48, 23.051], [7.506, 5.8, 20.494], [5.718, 4.791, 20.948], [7.742, 4.51, 18.991], [2.301, 3.738, 18.666], [5.814, 9.927, 20.933], [2.291, 3.039, 24.58], [0.639, 7.568, 18.959], [4.044, 3.365, 22.763], [2.251, 8.973, 17.163], [2.261, 4.743, 20.777], [4.043, 6.074, 20.37], [3.958, 7.605, 18.912], [9.292, 0.599, 24.518], [4.044, 8.613, 22.765], [0.543, 0.633, 22.566], [9.422, 4.709, 20.925], [9.253, 2.015, 20.74], [7.542, 5.892, 22.57], [9.576, 3.16, 16.925], [9.406, 8.682, 19.039], [9.294, 3.041, 24.577], [5.791, 5.851, 24.522], [9.548, 0.35, 16.441], [7.544, 1.896, 24.147], [0.607, 6.123, 20.418], [7.542, 8.614, 22.763], [2.292, 0.597, 24.516], [4.042, 1.892, 24.148], [9.471, 3.446, 19.228], [0.743, 2.28, 19.088], [9.054, 7.175, 20.301], [0.306, 2.78, 13.902], [1.393, 0.482, 16.691], [0.513, 4.831, 18.8], [7.201, 7.404, 16.554], [5.368, 5.354, 13.258], [7.29, 1.837, 15.929], [8.619, 1.684, 16.891], [10.25, 4.54, 15.074], [8.107, 6.816, 12.275], [8.178, 1.794, 13.62], [3.654, 7.872, 15.924], [10.47, 0.758, 12.414], [7.009, 5.296, 11.146], [5.78, 3.45, 18.36], [8.68, 7.807, 17.324], [8.13, 4.132, 14.315], [3.91, 4.943, 18.727], [7.208, 7.191, 14.884], [4.088, 10.147, 18.953]]}, "structure_after_r2SCAN": {"cell_angstrom": [10.5, 10.5, 30.0], "elements": "O O O O O O Si O O O O Si O Si O O O O O O Si Si O O O Si O O Si Si O O Si O O O Si Si O O O Si O Si O Si O O O O O Si Si Si O O Si Si O Si O Si O Si O O O Si O O O Si O Hf Hf O O Hf O Hf Hf O O Hf O O Hf O O O O O Hf Hf Hf O O O O O O Hf O Hf O O O Hf O Hf O Hf Hf Hf O O Hf O O O O O O Hf O O O O O O O O Hf O O O Hf Hf O O Hf Hf O O O Pb O V O O V Pb O Pb Pb O Pb Pb O O O O O", "tags": "0111001010010010101010111001010000101100101101000110011100100100110111011222112211222222211111112221222212221112211111212111122211211221212221111111111111111111111", "positions_angstrom": [[5.513, 0.102, 5.732], [9.879, 0.5, 10.03], [0.246, 6.498, 12.432], [6.207, 7.034, 10.494], [1.048, 9.253, 6.495], [4.401, 6.578, 8.62], [4.313, 3.37, 9.841], [0.268, 1.223, 5.69], [4.541, 1.971, 10.56], [9.171, 1.807, 7.677], [7.974, 6.078, 5.562], [1.39, 1.641, 12.825], [6.774, 4.021, 6.541], [9.333, 6.546, 8.304], [6.102, 4.026, 15.176], [2.059, 8.61, 8.809], [6.808, 2.438, 11.852], [5.366, 3.629, 8.622], [9.404, 6.586, 9.946], [2.837, 3.448, 9.182], [5.134, 7.706, 9.574], [8.251, 4.642, 6.341], [4.399, 4.472, 11.066], [5.194, 0.414, 12.531], [3.94, 3.704, 13.73], [6.03, 10.327, 8.746], [4.247, 4.987, 6.578], [6.451, 0.278, 10.226], [10.263, 1.562, 8.829], [2.527, 8.625, 10.312], [8.074, 7.434, 7.749], [4.642, 2.486, 6.323], [9.298, 1.867, 6.057], [9.106, 3.44, 5.619], [9.695, 8.734, 11.466], [2.879, 0.58, 6.231], [5.811, 1.308, 11.327], [1.658, 6.031, 11.79], [4.71, 0.629, 8.205], [7.489, 8.835, 5.636], [4.874, 1.622, 14.867], [4.408, 0.924, 6.615], [2.08, 7.195, 10.822], [0.068, 10.092, 11.209], [7.22, 0.104, 7.692], [4.268, 4.875, 12.664], [5.75, 8.758, 8.509], [9.016, 5.047, 7.73], [2.831, 7.26, 6.675], [1.83, 2.254, 11.381], [1.655, 9.78, 11.004], [1.318, 0.357, 6.611], [1.547, 7.996, 7.401], [1.562, 3.334, 10.213], [2.894, 5.776, 12.814], [1.31, 4.752, 10.898], [7.268, 7.373, 6.316], [4.265, 6.544, 6.998], [7.013, 8.446, 16.829], [5.257, 3.793, 7.01], [1.049, 0.831, 8.148], [4.245, 0.525, 13.823], [5.643, 7.14, 6.356], [7.098, 10.354, 6.08], [2.699, 0.974, 13.483], [4.119, 8.676, 10.453], [0.276, 7.023, 7.684], [4.696, 3.233, 15.12], [4.112, 9.639, 14.586], [0.193, 2.984, 9.439], [8.124, 0.929, 5.418], [9.47, 7.103, 11.552], [4.372, 2.159, 19.339], [1.704, 1.778, 23.904], [1.704, 7.033, 23.902], [6.957, 2.931, 24.325], [1.603, 9.964, 18.621], [7.334, 5.483, 14.258], [10.458, 8.183, 24.327], [10.455, 9.618, 22.798], [1.571, 0.703, 20.217], [10.52, 9.816, 20.619], [3.449, 8.18, 24.328], [8.704, 7.034, 23.907], [8.704, 0.529, 22.317], [5.203, 0.529, 22.315], [3.454, 4.367, 22.805], [6.954, 8.182, 24.334], [10.454, 5.74, 24.276], [7.645, 5.787, 16.36], [9.348, 1.583, 18.321], [3.397, 10.096, 20.62], [6.782, 8.721, 18.874], [3.451, 8.607, 19.049], [8.728, 0.631, 20.149], [8.689, 9.562, 18.784], [8.708, 3.255, 22.511], [5.204, 5.78, 22.32], [1.707, 5.772, 22.322], [3.794, 3.396, 16.472], [1.706, 3.246, 22.513], [5.204, 7.031, 23.906], [6.951, 0.491, 24.272], [3.453, 9.616, 22.797], [7.107, 1.767, 19.869], [1.704, 8.496, 22.504], [3.457, 5.738, 24.277], [6.956, 4.371, 22.801], [7.248, 7.039, 19.858], [5.38, 0.8, 20.231], [3.472, 7.145, 20.534], [6.954, 9.619, 22.803], [10.458, 4.369, 22.804], [8.65, 5.66, 20.241], [6.89, 4.675, 20.723], [8.864, 4.416, 18.679], [3.417, 3.649, 18.501], [6.969, 9.818, 20.691], [3.452, 2.928, 24.333], [1.768, 7.451, 18.754], [5.204, 3.254, 22.516], [3.344, 8.771, 17.008], [3.411, 4.613, 20.533], [5.226, 5.943, 20.132], [5.117, 7.475, 18.706], [10.453, 0.488, 24.271], [5.205, 8.502, 22.518], [1.704, 0.522, 22.319], [10.543, 4.578, 20.675], [10.38, 1.899, 20.498], [8.703, 5.781, 22.323], [10.634, 3.085, 16.696], [10.528, 8.544, 18.822], [10.454, 2.93, 24.33], [6.952, 5.74, 24.275], [10.677, 0.248, 16.177], [8.704, 1.785, 23.9], [1.723, 6.007, 20.183], [8.703, 8.502, 22.516], [3.453, 0.486, 24.269], [5.203, 1.781, 23.901], [10.594, 3.327, 18.97], [1.857, 2.177, 18.856], [10.201, 7.05, 20.093], [0.641, 2.692, 13.764], [2.526, 0.338, 16.543], [1.623, 4.728, 18.576], [8.264, 7.371, 16.273], [5.695, 5.551, 12.995], [8.331, 1.706, 15.753], [9.745, 1.568, 16.62], [10.888, 4.538, 14.898], [8.206, 6.411, 12.269], [8.482, 1.971, 13.407], [4.725, 7.876, 15.676], [10.681, 0.534, 12.534], [7.089, 5.119, 10.74], [6.93, 3.387, 17.892], [9.731, 7.602, 17.144], [8.764, 4.217, 14.027], [5.114, 4.776, 18.528], [8.275, 7.409, 14.596], [5.221, 10.014, 18.72]]}, "run_times": ["melt and quench of 2 cells with the learned potential PET-MAD, 64 runs (163 atoms): 3,244 to 5,828 s each on 4 vCPUs (AMD EPYC, Intel Xeon).", "r²SCAN relaxation, 127 runs (163 atoms): 108 to 819 s each on 16 vCPUs (AMD EPYC, Intel Xeon).", "HSE06 single point, 4 runs (163 atoms): 756 to 891 s each on 16 vCPUs (AMD EPYC)."]}